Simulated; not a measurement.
{"formula": "GaVO4", "space_group": "C2/m", "property": "point defect", "of": {"defect": "O vacancy", "site": ["O", "4i", 0.1366, 0, 0.9978]}, "method": {"name": "r²SCAN supercell at one k-point, searched from several starting structures in PBEsol, corrected for its size, and set against HSE06's band edges", "program": "VASP 6.6.1, with our DFT code for the band edges and the permittivity, and pydefect 0.10.1 for the correction", "known_error": "Seven anion vacancies' levels were 0.6 eV from measured ones on average; formation energies were 0.5 eV off for Schottky and Frenkel pairs, nearly all in halides, and a like calculation of neutral oxygen vacancies was 0.8 eV off."}, "notes": ["In such a compound of V, HSE06's gap may be too wide as well as too narrow, and the levels' depths err with it. The edges' error also passes into the formation energies of charged states, and of those with a shallow or localised carrier.", "The remaining notes are on the crystal's structure and ground state.", "In our tests on thirteen oxides of pentavalent V, the gap in r²SCAN was from 13% narrower than the measured one to 30% wider, and more often wider."], "caution": "Some of these results are doubtful; see the notes after them.", "values": {"host_band_gap_eV": 3.71, "stable_charges": null, "transition_levels": [{"charges": "+2/+1", "above_valence_band_eV": 2.5, "below_conduction_band_eV": 1.21}, {"charges": "+1/0", "above_valence_band_eV": null, "below_conduction_band_eV": null}], "formation_energy_with_fermi_level_at_valence_band_top_eV": {"+2": -3.5, "+1": -1.0, "0": null}, "formation_energy_with_fermi_level_in_mid_gap_eV": 0.21, "growth_for_these_energies": {"favours_the_defect": "most", "chemical_potentials_from_elements_at_0_K_eV": {"O": -1.43}, "in_equilibrium_with": ["the phases into which the crystal would decompose, in its place", "solid Ga₂O₃ from the Materials Project", "solid GaV₃O₉ from Alexandria", "solid V₆O₁₃ from the Materials Project"]}, "opposite_growth": {"chemical_potentials_from_elements_at_0_K_eV": {"O": -1.1}, "in_equilibrium_with": ["the phases into which the crystal would decompose, in its place", "O₂ gas at 1000 K and 1 bar"], "adds_to_formation_energy_eV": 0.33}, "unpaired_electrons": {"+2": 0, "+1": 1}, "capture_of_a_carrier": {"charge_before": 1, "captures": "hole", "zero_phonon_line_eV": 2.5, "relaxation_energy_eV": 0.65, "mean_phonon_energy_meV": 87, "huang_rhys_factor": 7.5, "classical_barrier_to_nonradiative_capture_eV": 1.32, "emission_peak_if_radiative_eV": 1.85, "emission_width_at_300_K_eV": 0.58}}, "structure": {"cell": {"a": 12.028, "b": 3.615, "c": 6.548, "beta": 107.58}, "sites": [["Ga", "4i", 0.1991, 0, 0.3076], ["V", "4i", 0.0996, 0, 0.7348], ["O", "4i", 0.0488, 0, 0.3491], ["O", "4i", 0.1366, 0, 0.9978], ["O", "4i", 0.2557, 0, 0.6515], ["O", "4i", 0.3712, 0, 0.3046]], "relaxed_in": "r²SCAN", "starting_structure": "a calculated one from the Alexandria database"}, "ground_state": {"method": "r²SCAN", "program": "our DFT code", "energy_above_hull_meV_per_atom": 24, "magnetic_order": "none"}, "notes_on_the_results": {"notes": ["Charges from +2 to −2 were calculated, in a supercell of 96 atoms whose images lie 9.8 Å apart. There, at one mean-value k-point, away from Γ, VASP relaxed 14 defect structures with PBEsol, and then, with r²SCAN, the best at each charge that the defect held. A relaxation stops, often at its first step in the second functional, once it is predicted to gain under 4 meV more in the first or 8 meV in the second, and that gain is counted. One that runs out of steps may have up to 50 meV left. The size correction (after Kumagai and Oba) uses a static permittivity of 16 to 75 by axis. Of three sites it is on the one that is lowest at a charge of +2, by 0.22 and 0.59 eV in PBEsol. Its other charges were started only there, and on another site its levels may differ. Of the four sites that O has, only three were calculated.", "Aligned by the mean electrostatic potential, HSE06's valence-band top lies 0.69 eV below r²SCAN's, and its conduction-band bottom 0.50 eV above r²SCAN's, whose gap is 2.53 eV with the supercell's settings. Unless it is said below, a deep level stays put while those edges move, so its depth changes by that edge's shift.", "The level (+1/0) isn't given: a further electron may well be held like the one before it, but this method can't show how deeply.", "At a charge of +2, its nearest V (at first 1.64 Å away) moves about 0.5 Å outwards, and its nearest Ga (at first 1.94 Å away) moves about 0.3 Å outwards. At a charge of +1, with one unpaired electron and 61% of the atoms' spin on one V, its nearest V (at first 1.64 Å away) moves about 0.55 Å outwards, and its nearest Ga (at first 1.94 Å away) moves about 0.25 Å outwards. At a charge of −1, with one unpaired electron and 68% of the atoms' spin on one V, its nearest V (at first 1.64 Å away) moves by under 0.05 Å on average, and its nearest Ga (at first 1.94 Å away) moves about 0.85 Å inwards.", "These energies put the crystal 9 meV per atom above its competing phases of other formulas, which is within the functional's error, so it is taken as level with them, which narrows the chemical potentials' range or fixes them.", "At a charge of +1 the defect can capture a hole from the valence-band top, which frees 2.50 eV. The atoms then move, by 1.2 amu^½ Å in mass-weighted distance, and give 0.65 eV to phonons, so the emission peaks at 1.85 eV. Of that relaxation, 0.26 eV is the correction for the cell's size, mostly for the ions' polarisation beyond it. The motion and its forces are only those within the cell. By the forces that set off that motion, the phonons' mean energy is 87 meV, and so the Huang–Rhys factor is 7.5. That makes the band 0.56 eV wide at half its height in the cold, and 0.58 eV at 300 K. The two states' parabolas cross 1.3 eV up, which is the classical barrier to capture without light. Any error in HSE06's gap passes into these energies. Stiff modes rule the phonons' mean energy, so the Huang–Rhys factor is a lower bound. The hole is taken from its band's edge, though by this method it first traps itself in this crystal, by 0.49 eV, which would lower the zero-phonon line by as much. In our tests in GaN, this method's emission peaks were 0.15 to 0.9 eV too low.", "These further numbers aren't settled. By r²SCAN's own states, at +2, +1, 0, −1 and −2, (+1/0) lies 0.22 eV inside the conduction band.", "At a charge of −1, but for the move of the conduction-band bottom to HSE06's, electrons are bound hardly more deeply than in the perfect crystal, if at all, and may lie on the host. So that charge isn't counted. Whether a charge more negative than 0 is stable isn't known, since that turns on an energy that this method can't give.", "These numbers aren't settled, and are only for information. The charges that came out stable are +2, +1 and −1. With the Fermi level at the valence-band top, the formation energy came out at 2.68 eV or less at a charge of 0, 5.71 eV at −1 and 10.12 eV at −2. A bound isn't a run's energy, but that of the next charge with a weakly bound carrier added. Counted from the valence-band top, the runs put the level (+1/−1) at 3.36 eV.", "O₂ is taken as no richer than at 1000 K and 1 bar, and all else is at 0 K. With the Fermi level less than 1.75 eV above the valence-band top its energy is below zero, so it would form until it had pushed the Fermi level back.", "The remaining notes are on the crystal's structure and ground state.", "The crystal lies 24 meV per atom above another structure of this formula, one built by analogy with a form of InVO₄, in space group Cmcm."]}, "run_times": {"this_property": ["Our DFT code, r²SCAN single point (12 atoms, 80 k-points): 9 s on 4 vCPUs (Intel Xeon).", "Our DFT code, HSE06 single point with band energies (12 atoms, 80 k-points, bands at 7 k-points): 1.8 min on 16 vCPUs (Intel Xeon).", "Our DFT code, r²SCAN single point with band energies (12 atoms, 196 k-points, bands at 4 k-points): 8 s on 4 vCPUs (Intel Xeon).", "Our DFT code, r²SCAN DFPT Γ-point phonons, permittivity and Born charges with their ground state (12 atoms, 108 k-points, further k-points of its own for the field's response): 27 s on 16 vCPUs (AMD EPYC).", "pydefect, finite-size charge corrections, 23 runs: 2 to 5 s each on 4 vCPUs (Intel Xeon), summing to 69 s.", "Its runs, timed or not, include those on the perfect crystal, and any on an element, but not those behind its hull of competing phases."]}}